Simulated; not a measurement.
{"what": "The passage of one Li atom through monolayer 1H-MoSe₂ with one Mo vacancy.", "series": ["Metals through monolayer 1H-MoSe₂ with one Mo vacancy (the metal changes)", "Li through openings in monolayer 1H-MoSe₂ (the opening changes)", "Li through sheets with one metal vacancy (the sheet changes)"], "method": "Plane-wave PAW DFT in our DFT code, with a smooth cutoff about 450 eV, Gaussian smearing of 0.01 eV, a dipole correction and a search for lower electronic states at each minimum and top. Structures, and every value that names no other method, are from r²SCAN+rVV10 on Γ alone, at its own lattice constant. The values of HSE06+rVV10, rev-vdW-DF2, RPBE are single points at those structures, and not their own minima or saddles. HSE06's rVV10 has our DFT code's own fitted damping. RPBE has no dispersion. Each value under energies includes the change that r²SCAN+rVV10 gave on a Γ-centred 3×3 k-mesh. The periodic cell is neutral, with one guest, and the sheet free-standing, with no substrate, metal film or field. Energies are static, with no zero-point or thermal terms, and with collinear spin and no spin–orbit coupling.", "search": "The learned potential PET-MAD-S 1.6 proposed the structures: it dropped the atom on up to ten spots of each face (or of one, where they're alike) and put it at 16 random places in the sheet, all within 2.5 Å of the defect's middle, and relaxed 2 ways through, of which 1 had its minima relaxed in DFT. The minima and tops given here were then relaxed in r²SCAN+rVV10, with every atom free and the cell fixed, the tops by a climbing elastic band. The atom was also dropped into the widest channel in r²SCAN+rVV10 itself. The path is the lowest over all those hops, which may be joined through copies by symmetry. Hops that looked far lower than the highest weren't climbed. No path was tried on which the atom stays behind in place of one of the sheet's, so a lower route may exist.", "lab_check": "The barriers are unchecked, as we found no measured one for a metal's passage through a known opening. Against related measurements, mostly on supported sheets or bulk crystals, r²SCAN+rVV10 missed two of our marks. Taking a top under the free atom's energy plus 0.3 eV as passable, it gave 4 of 5 reported outcomes (3 of them inferred with DFT's help), but not the only one that was blocked, Au at bilayer silica. For K on graphene it gave a binding 46% (0.46 eV) stronger, and a height just over 7% lower, than those on graphite, against marks of 25% and 7%. It met our marks on 6 bond lengths in graphene's holes (1.2% off on average; 4 are EXAFS fits of N-doped carbon powders) and on adatoms' sites and magnetism (5 of 6 right, but not Co's site).", "known_errors": "The search can miss a lower path or minimum. A second one, with other random starts and twice the effort, moved 5 of 58 random cases' barriers by over 0.1 eV: one down by 0.4 eV (53%), and four up by 8 to 14%. Another learned potential led DFT to a barrier over 0.1 eV lower in 2 of 27 (by 4 to 5%), and to such a deeper minimum in 1 of 28 (by 7% of its binding). Cells about twice as large moved 10 barriers by 0.05 eV on average (1.5% of their mean, but 45% of the smallest), and their binding energies by up to 7%, though the cases that depend most on the k-mesh weren't among them. In 4 cases VASP, on the same structures, differed by up to 0.02 eV in the barrier (at most 8%) and up to 0.13 eV in the binding energy (29% of that one).", "definitions": "A minimum counts if the guest has pulled none of the sheet's atoms from its place and lies within 3.3 Å of the defect's axis, or else only where no other was found. A landing is the lowest such one that an atom dropped from that side relaxed into, which can lie within the sheet, or at which the proposed paths stopped at over 2.2 Å from the middle on that side, if the way from there has the same top. A barrier is the path's top over that landing, so it leaves out the energy to get away again afterwards. The binding energy is the free atom's and the empty sheet's, less that of the deepest minimum that counts, which needn't lie on the path. A height is over the sheet's middle plane, as that lies about the atom. The solid metal is bcc Li.", "empty_sheet": {"cell": "Mo26Se54", "unstrained_lattice_constant_A": 3.304, "faces_are_alike": true, "widest_straight_channel_radius_to_the_nuclei_A": 1.9, "cell_moment_muB": {"r²SCAN+rVV10": 4.0, "HSE06+rVV10": 4.0, "rev-vdW-DF2": 4.0, "RPBE": 4.0}, "highest_filled_and_lowest_empty_level_from_the_upper_vacuum_eV": {"r²SCAN+rVV10": [-5.33, -4.96], "HSE06+rVV10": [-5.62, -4.79]}, "about": "This is the lowest form that was found from starts near the plain cut. One whose atoms have hopped to other sites could be lower.", "largest_move_as_the_opening_relaxed_A": 0.11}, "free_atom_moment_muB": {"r²SCAN+rVV10": 1.0, "HSE06+rVV10": 1.0, "rev-vdW-DF2": 1.0, "RPBE": 1.0}, "outcome": "From above the atom relaxes as far as it does from below, so no barrier was found on the way in. What holds it back is the depth of its minimum. Another drop stopped further out, at a height of 3.2 Å and 1.2 eV higher in r²SCAN+rVV10, and the hop in from there wasn't climbed. In r²SCAN+rVV10 the opening holds the atom 2.4 eV more tightly than the perfect sheet does, so getting away costs more than passing.", "energies": {"barrier_from_above_eV": {"r²SCAN+rVV10": 0.0}, "binding_energy_eV": {"r²SCAN+rVV10": 4.02, "HSE06+rVV10": 4.09, "rev-vdW-DF2": 3.84, "RPBE": 3.61}, "deepest_minimum_over_the_solid_metal_eV": {"r²SCAN+rVV10": -2.4}, "deepest_minimum_over_an_adatom_on_the_perfect_sheet_eV": {"r²SCAN+rVV10": -2.42, "HSE06+rVV10": -2.46, "rev-vdW-DF2": -2.44, "RPBE": -2.53}}, "agreement": {"binding_energy": "The 4 functionals span 0.48 eV (12% of r²SCAN+rVV10's value), and agree on the sign."}, "landing_from_above": {"height_A": 0.0, "nearest_neighbours_A": {"Se": [2.62, 2.62, 2.62, 2.62, 2.63, 2.63]}, "guest_hirshfeld_moment_muB": 0.01, "guest_bader_charge_e": 0.88, "largest_move_of_a_sheet_atom_A": 0.2, "cell_moment_muB": {"r²SCAN+rVV10": 1.0, "HSE06+rVV10": 1.0, "rev-vdW-DF2": 1.0, "RPBE": 1.0}, "highest_filled_and_lowest_empty_level_from_the_upper_vacuum_eV": {"r²SCAN+rVV10": [-5.34, -5.05], "HSE06+rVV10": [-5.61, -4.94]}}, "structures": {"about": "Cartesian positions in Å, from r²SCAN+rVV10, of the guest and of 24 of the sheet's atoms about its way.", "cell": [[14.866, 8.583, 0.0], [-14.866, 8.583, 0.0], [0.0, 0.0, 17.0]], "empty": ["Mo 3.31 0.01 0.00", "Se 4.94 -0.96 1.66", "Se 4.94 -0.96 -1.66", "Se -3.25 1.88 1.64", "Se -3.25 1.88 -1.64", "Se 1.57 -0.91 1.59", "Se 1.57 -0.91 -1.59", "Mo -1.61 2.92 0.00", "Se 0.03 1.91 1.59", "Se 0.03 1.91 -1.59", "Mo 1.69 2.92 0.00", "Se 3.31 1.91 1.66", "Se 3.31 1.91 -1.66", "Mo -1.68 -2.93 0.00", "Se 0.00 -3.82 1.66", "Se 0.00 -3.82 -1.66", "Mo 1.65 -2.88 0.00", "Se 3.30 -3.80 1.66", "Se 3.30 -3.80 -1.66", "Se -4.98 -0.98 1.67", "Se -4.98 -0.98 -1.67", "Mo -3.33 -0.07 0.00", "Se -1.64 -0.98 1.59", "Se -1.64 -0.98 -1.59"], "landing_from_above": ["Li -0.03 -0.02 0.00", "Mo 3.35 -0.01 0.00", "Se 5.00 -0.97 1.66", "Se 5.00 -0.96 -1.66", "Se -3.26 1.88 1.64", "Se -3.26 1.88 -1.64", "Se 1.73 -0.99 1.67", "Se 1.73 -0.99 -1.67", "Mo -1.60 2.92 0.00", "Se 0.01 2.00 1.67", "Se 0.01 2.00 -1.67", "Mo 1.67 2.91 0.00", "Se 3.30 1.91 1.66", "Se 3.30 1.90 -1.65", "Mo -1.74 -2.89 0.00", "Se 0.00 -3.76 1.64", "Se 0.00 -3.76 -1.64", "Mo 1.73 -2.85 0.00", "Se 3.34 -3.84 1.66", "Se 3.34 -3.84 -1.66", "Se -5.02 -0.98 1.66", "Se -5.02 -0.98 -1.66", "Mo -3.37 -0.07 0.00", "Se -1.79 -1.03 1.68", "Se -1.79 -1.03 -1.68"]}, "run_times": ["relaxation with r²SCAN+rVV10 in our DFT code (3 atoms): 7 s on 8 vCPUs (AMD EPYC).", "starting structures, relaxed by the learned potential PET-MAD-S 1.6 (80 atoms): 45 s on 4 vCPUs (AMD EPYC).", "r²SCAN+rVV10 relaxations in our DFT code, with searches for lower electronic states, 27 runs (80 to 81 atoms): 198 to 2,029 s each on 16 vCPUs (AMD EPYC, Intel Xeon).", "a search for resting places and paths, by the learned potential PET-MAD-S 1.6 (81 atoms): 110 s on 8 vCPUs (Intel Xeon).", "single points in our DFT code, with searches for lower electronic states, by r²SCAN+rVV10, rev-vdW-DF2, RPBE, 3 runs (1 to 81 atoms): 48 to 1,484 s each on 16 vCPUs (AMD EPYC, Intel Xeon 6975P-C).", "HSE06+rVV10 single point in our DFT code, started from r²SCAN+rVV10's, with searches for lower electronic states (81 atoms): 1,658 s on 16 vCPUs (AMD EPYC).", "HSE06+rVV10 single point in our DFT code, started from r²SCAN+rVV10's, with searches for lower electronic states, 2 runs (1 to 80 atoms): 12 to 81 s each on one H200.", "r²SCAN+rVV10 relaxation of the solid metal in our DFT code (1 atoms): 15 s on 8 vCPUs (AMD EPYC)."]}